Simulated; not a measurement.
{"formula": "C12H9ClN2S", "space_group": "P-1", "property": "relaxed structure and formation energy", "method": {"name": "r²SCAN+rVV10", "program": "dft", "known_error": "On molecular and organic crystals with hydrogen in our tests, none with a Hubbard U, it put 14 formation energies 0.1 eV per atom below their measured enthalpies, and made volumes 5% too small, on average. Its competing phases and elements may have used any of our builds. Put on one zero, their energies agreed within 0.13 meV per atom in nine of ten, but about one magnetic run in fifty ended in another state."}, "notes": ["A learned potential took the relaxation's first steps, and DFT finished it. No distortion of lower symmetry was looked for, except any that an order of spins or orbitals brings, so the crystal may be unstable against one.", "The hull is built from a list of measured and predicted phases of these elements, in the same method. Most of those were relaxed by a learned potential and then loosely by DFT, which in a few left the potential's cell as it was.", "The formation energy leaves out zero-point energy, which matters with so much hydrogen.", "The cohesive energy is relative to free atoms, and not to free molecules.", "An organic compound can lie far above the hull and still keep, since its bonds change only over high barriers.", "The groups are judged by their atoms' distances, and leave out bonds to metals.", "A label such as C1 counts that element's sites, in the structure's order.", "The formation energy is relative to graphite, H₂ molecules, N₂ molecules, orthorhombic S₈ and Cl₂ molecules.", "Our list of phases has no other structure of this formula, so none was compared.", "In a crystal of molecules, the gap in r²SCAN+rVV10 was typically 35 to 45% narrower than by G₀W₀ in our tests."], "values": {"formation_energy_eV_per_atom": 0.008, "energy_above_hull_meV_per_atom": 275, "cohesive_energy_eV_per_atom": 5.09, "band_gap_eV": 3.06, "gap_is_direct": false, "least_direct_gap_eV": 3.13, "density_g_per_cm3": 1.55, "volume_Å3_per_atom": 10.68, "magnetic_order": "none", "covalent_groups_of_non_metals_per_formula_unit": {"C12H9ClN2S": 1}, "dimensions_of_bonding": 0, "is_polar": false, "nearest_neighbours_Å": {"C–H": 1.08, "C–N": 1.31, "C–C": 1.35, "C–S": 1.73, "C–Cl": 1.74}, "neighbours": {"C1, C4, C10 and C12": "1 H at 1.08 Å and 2 C at 1.38 to 1.40 Å (C–C–C 119 to 121°)", "C2 and C8": "2 C at 1.35 to 1.48 Å and 1 N at 1.39 Å", "C3": "1 H at 1.08 Å, 1 N at 1.37 Å and 1 C at 1.38 Å (N–C–C 105°)", "C5": "2 N at 1.31 and 1.37 Å (113° apart) and 1 S at 1.73 Å", "C6": "1 H at 1.08 Å, 1 C at 1.35 Å and 1 S at 1.74 Å (C–C–S 113°)", "C7": "3 C (2 at 1.40 and 1 at 1.45 Å)", "C9": "2 C at 1.39 Å (121° apart) and 1 Cl at 1.74 Å", "C11": "3 H (1 at 1.09 and 2 at 1.10 Å) and 1 C at 1.48 Å", "H1, H2, H3, H4, H5, H6, H7, H8 and H9": "1 C at 1.08 to 1.10 Å", "N1": "3 C (2 at 1.37 and 1 at 1.39 Å)", "N2": "2 C at 1.31 and 1.39 Å (104° apart)", "S": "2 C at 1.73 and 1.74 Å (90° apart)", "Cl": "1 C at 1.74 Å"}, "lowest_mixture_of_other_formulas": [{"formula": "C", "share_of_atoms": 0.47}, {"formula": "NH4Cl", "space_group": "P-43m", "share_of_atoms": 0.24, "formation_energy_eV_per_atom": -0.706, "structure_is_from": "the Materials Project"}, {"formula": "(NH4)2S", "space_group": "Fm-3m", "share_of_atoms": 0.165, "formation_energy_eV_per_atom": -0.377, "structure_is_from": "OQMD"}, {"formula": "(NH4)2S5", "space_group": "P2_1/c", "share_of_atoms": 0.075, "formation_energy_eV_per_atom": -0.3, "structure_is_from": "the Materials Project"}, {"formula": "CH4", "space_group": "I-43m", "share_of_atoms": 0.05, "formation_energy_eV_per_atom": -0.258, "structure_is_from": "the Materials Project"}], "energy_above_that_mixture_meV_per_atom": 275}, "structure": {"cell": {"a": 6.933, "b": 7.555, "c": 10.327, "alpha": 92.74, "beta": 89.79, "gamma": 98.96}, "sites": [["C", "2i", 0.0272, 0.4534, 0.2361], ["C", "2i", 0.0888, 0.2956, 0.027], ["C", "2i", 0.1008, 0.7832, 0.0018], ["C", "2i", 0.0929, 0.5551, 0.3468], ["C", "2i", 0.1019, 0.1591, 0.8427], ["C", "2i", 0.1189, 0.0288, 0.312], ["C", "2i", 0.1583, 0.4043, 0.1425], ["C", "2i", 0.2164, 0.9768, 0.2068], ["C", "2i", 0.2926, 0.6074, 0.3653], ["C", "2i", 0.358, 0.4619, 0.1627], ["C", "2i", 0.4247, 0.0232, 0.1729], ["C", "2i", 0.426, 0.5621, 0.2739], ["H", "2i", -0.0095, 0.5954, 0.4174], ["H", "2i", 0.1287, 0.5867, 0.7778], ["H", "2i", 0.1802, 0.1146, 0.3929], ["H", "2i", 0.2366, 0.784, 0.951], ["H", "2i", 0.4367, 0.0996, 0.0849], ["H", "2i", 0.419, 0.3948, 0.7112], ["H", "2i", 0.4613, 0.4284, 0.0903], ["H", "2i", 0.4912, 0.9024, 0.1532], ["H", "2i", 0.5045, 0.1047, 0.2509], ["N", "2i", 0.0903, 0.8702, 0.1207], ["N", "2i", 0.2153, 0.258, 0.9289], ["S", "2i", 0.1309, 0.0505, 0.6942], ["Cl", "2i", 0.3764, 0.7353, 0.5042]], "relaxed_in": "r²SCAN+rVV10", "before_relaxation": {"source": "a measured one from the Crystallography Open Database", "space_group": "P-1", "cell": {"a": 7.062, "b": 7.713, "c": 10.346, "alpha": 93.35, "beta": 90.11, "gamma": 98.83}, "sites": [["C", "2i", 0.0334, 0.4576, 0.2367], ["C", "2i", 0.0896, 0.2956, 0.0276], ["C", "2i", 0.0956, 0.7813, 0.0014], ["C", "2i", 0.1012, 0.56, 0.3463], ["C", "2i", 0.1018, 0.1576, 0.8441], ["C", "2i", 0.1162, 0.0288, 0.3112], ["C", "2i", 0.1606, 0.4057, 0.1431], ["C", "2i", 0.212, 0.9762, 0.2078], ["C", "2i", 0.2971, 0.6103, 0.3644], ["C", "2i", 0.3567, 0.4617, 0.1634], ["C", "2i", 0.4178, 0.0182, 0.1753], ["C", "2i", 0.426, 0.5626, 0.2732], ["H", "2i", 0.0142, 0.5955, 0.4087], ["H", "2i", 0.1006, 0.578, 0.7754], ["H", "2i", 0.1768, 0.1011, 0.3816], ["H", "2i", 0.2063, 0.7745, 0.9505], ["H", "2i", 0.4314, 0.0873, 0.0983], ["H", "2i", 0.4402, 0.4015, 0.714], ["H", "2i", 0.4445, 0.4298, 0.1002], ["H", "2i", 0.4704, 0.9089, 0.1578], ["H", "2i", 0.4875, 0.0863, 0.2482], ["N", "2i", 0.0864, 0.8704, 0.1201], ["N", "2i", 0.215, 0.2559, 0.9295], ["S", "2i", 0.1304, 0.048, 0.6953], ["Cl", "2i", 0.3821, 0.7397, 0.5025]]}}, "measured": ["Measured at 120 K: a = 7.062 Å, b = 7.713 Å, c = 10.346 Å, α = 93.35°, β = 90.11° and γ = 98.83° (Bunev et al., Acta Crystallographica E, 2013; COD 2238776). The relaxed volume is 4.0% smaller. In the measured cell, the relaxed fractional coordinates put every atom but H within 0.07 Å of its measured place, and every H within 0.22 Å. A measured place of H is often rough, above all where it was found with X-rays, which hardly see H and put it too near the atom that it is bonded to."], "notes_on_the_results": {"notes": ["The strongest bonds, judged by their lengths, form separate C₁₂H₉N₂SCl groups, and the shortest contact between those is H–H at 2.22 Å. Between atoms other than H it is C–C at 3.33 Å.", "No moments survive from a start with parallel spins.", "The band gap is indirect, from the zone-boundary point k = (0.5, 0, −0.5) to a point near k = (0.34, −0.49, 0.26). The least direct gap lies at a point near k = (0.45, 0.26, 0.34). Here k is in the reciprocal axes of the conventional cell."]}, "run_times": {"relaxation_and_ground_state": ["The learned potential PET-MAD, first guess at the structure, which DFT may not use (50 atoms): 31 s on 4 vCPUs (Intel Xeon).", "r²SCAN+rVV10 single point (50 atoms, 18 k-points, spin-polarised): 13 s on 16 vCPUs (AMD EPYC).", "r²SCAN+rVV10 relaxation, 3 runs (50 atoms): from 5 s (18 k-points, 2 steps) to 30 s (18 k-points, 16 steps) on 16 vCPUs (AMD EPYC), summing to 55 s.", "r²SCAN+rVV10 single point with band energies, 3 runs (50 atoms, 18 k-points): from 11 s (bands at 15 k-points) to 23 s (bands at 88 k-points) on 16 vCPUs (AMD EPYC), summing to 48 s.", "Together these used 33 vCPU-minutes."]}}